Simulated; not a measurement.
{"formula": "MgPaI6", "space_group": "C2/m", "property": "Bader charges", "method": {"name": "r²SCAN+rVV10, with Bader's analysis of the density", "program": "our DFT code", "known_error": "In our tests on over 100 crystals, our DFT code's and VASP's mean charges of an element differed by 0.01 e in the median, and by about 0.3 e at most, in perchlorates, where our DFT code's match a calculation with all the electrons."}, "notes": ["A Bader charge is not an oxidation state: in a salt it's usually smaller, and in an alloy it also counts how the atoms share the space.", "Our own script averages the atoms' charges, and gives any maximum of the density on a bond between two like atoms of a non-metal or metalloid to those atoms.", "The values leave out spin–orbit coupling.", "The remaining notes are on the crystal's structure and ground state.", "Few compounds of Pa have been made, so a missing competing phase is likelier than usual.", "A partly filled 5f shell has several states in r²SCAN, and a calculation can end in one that is up to 0.1 eV per atom above the lowest, with another gap and another ranking of the magnetic orders.", "r²SCAN puts the filled 5f levels of protactinium too high and the empty ones too low, so the real gap may be much wider than r²SCAN's, as it was by 1.5 to 2 eV in our tests of three dioxides.", "With spin–orbit coupling a gap in r²SCAN+rVV10 is usually too narrow, so it needn't be nearer the real one than the gap without.", "r²SCAN+rVV10 can choose the wrong magnetic order, or give one to a crystal that really has none."], "caution": "The crystal's structure or ground state is in some doubt; see the notes after the results.", "structure": {"cell": {"a": 7.326, "b": 12.808, "c": 7.331, "beta": 109.48}, "sites": [["Mg", "2a", 0, 0, 0], ["Pa", "2d", 0, 0.5, 0.5], ["I", "4i", 0.2514, 0, 0.7517], ["I", "8j", 0.2369, 0.1635, 0.2402]], "relaxed_in": "r²SCAN+rVV10", "starting_structure": "a calculated one from the Alexandria database"}, "values": {"mean_charges_e": {"Mg": 1.68, "Pa": 2.11, "I": -0.63}, "mean_basin_volumes_Å3": {"Mg": 6.7, "Pa": 22.3, "I": 48.9}}, "ground_state": {"method": "r²SCAN+rVV10", "program": "our DFT code", "energy_above_hull_meV_per_atom": 33, "magnetic_order": "ferromagnetic", "kind_of_order_is_decided_in_this_method": false}, "notes_on_the_results": {"notes": ["The remaining notes are on the crystal's structure and ground state.", "The ground state's moments on protactinium are the spins alone, without the orbital moments that spin–orbit coupling brings. The real moments on protactinium, and their order, may be quite different, or they may vanish.", "The magnetic order is undecided, since the lowest states are too close to rank with confidence. The spins lie 7.3 Å or more apart and hardly couple, so they would be paramagnetic at all but the lowest temperatures."]}, "run_times": {"this_property": ["Our DFT code, r²SCAN+rVV10 single point with Bader charges (8 atoms, 120 k-points, spin-polarised): 20 s on 16 vCPUs (AMD EPYC)."]}}